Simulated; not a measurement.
{"formula": "Y5Ru4Pt", "space_group": "P4/mmm", "property": "Mössbauer parameters", "of": {"nucleus": "99Ru"}, "method": {"name": "r²SCAN", "program": "dft", "known_error": "In our tests its isomer shifts missed 11 measured ones by 0.06 mm/s on average, of a range of 1.9."}, "notes": ["The parameters are for atoms at rest. Velocities are for the γ ray of 89.4 keV. The coupling is eQVzz, for the excited level's tabulated quadrupole moment Q of +231 mb (Stone, IAEA, INDC(NDS)-0833, 2021). A site's number counts its element's sites in the structure's order.", "The isomer shift is against Ru metal, from the density at the nucleus by a straight line that is fitted to the measured shifts of 11 sites. Four of those are complex ions, which we calculated in salts of our own choice. We haven't compared this nucleus's calculated couplings with measured ones.", "Spin–orbit coupling is left out, which can move the gradients at and beside Pt. In our tests it moved some heavy elements' by next to nothing, and Bi's in Bi₂Se₃ by over half."], "values": {"sites": {"Ru1": {"isomer_shift_mm_per_s": -0.22, "quadrupole_coupling_mm_per_s": -0.07, "Vzz_1e21_V_per_m2": -0.94, "asymmetry": 0, "Vzz_axis": "along c"}, "Ru2": {"isomer_shift_mm_per_s": -0.18, "quadrupole_coupling_mm_per_s": 0.15, "Vzz_1e21_V_per_m2": 1.89, "asymmetry": 0, "Vzz_axis": "along c"}}, "mean_isomer_shift_mm_per_s": -0.2}, "structure": {"cell": {"a": 3.42, "c": 16.929}, "sites": [["Y", "1a", 0, 0, 0], ["Y", "2g", 0, 0, 0.1988], ["Y", "2g", 0, 0, 0.3964], ["Ru", "2h", 0.5, 0.5, 0.0999], ["Ru", "2h", 0.5, 0.5, 0.3009], ["Pt", "1d", 0.5, 0.5, 0.5]], "relaxed_in": "r²SCAN", "starting_structure": "a calculated one from the Alexandria database"}, "ground_state": {"method": "r²SCAN", "program": "dft", "energy_above_hull_meV_per_atom": 19, "magnetic_order": "none"}, "notes_on_the_results": {"notes": ["At Ru1, a coarser mesh of k-points changes the quadrupole coupling by 0.01 mm/s.", "At Ru2, a coarser mesh of k-points changes the quadrupole coupling by 0.01 mm/s.", "By Löwdin's projections, Ru1's d orbitals hold 7.57 electrons, and dxy + dx²−y² − (dxz + dyz)/2 − dz² is 0.00, with z along the axis of Vzz; Ru2's d orbitals hold 7.56 electrons, and dxy + dx²−y² − (dxz + dyz)/2 − dz² is −0.01, with z along the axis of Vzz. These counts move charge from anions to cations, so they compare only between sites with like neighbours, and to about 0.03 electron. A positive imbalance makes Vzz more positive, but uneven p orbitals, which aren't counted, often outweigh it."]}, "run_times": {"this_property": ["r²SCAN single point with electric field gradients, 2 runs (10 atoms): 10 s (1,014 k-points) and 15 s (2,028 k-points) on 16 vCPUs (AMD EPYC).", "r²SCAN single point (10 atoms, 400 k-points): 28 s on 4 vCPUs (AMD EPYC).", "Together these used 8.5 vCPU-minutes."]}}